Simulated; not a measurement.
{"formula": "ScMgGa2", "space_group": "Cmcm", "property": "plasma frequency and Fermi velocity", "method": {"name": "r²SCAN", "program": "The DFT code and BoltzTraP2 26.3.1", "known_error": "In our tests on 28 metals, its plasma frequencies missed the measured ones by 13% in the median and were mostly too high, most of all in the magnets Fe and FeSn, at 1.7 and 2.6 times the measured."}, "notes": ["BoltzTraP2 interpolated the bands from 4246 irreducible k-points. The sums over the Fermi surface are at 300 K, without spin–orbit coupling. The plasma frequency is Drude's, unscreened. All electrons are taken to have one mean free path λ, which isn't calculated. Correlations that make electrons heavier are left out."], "values": {"plasma_frequency_eV": 4.24, "rms_fermi_velocity_1e5_m_per_s": 5.84, "resistivity_times_mean_free_path_1e-16_ohm_m2": 16.9, "lowest_plasma_frequency_eV": 4.03, "highest_plasma_frequency_eV": 4.5, "resistivity_times_mean_free_path_along_best_axis_1e-16_ohm_m2": 14.3, "resistivity_times_mean_free_path_along_worst_axis_1e-16_ohm_m2": 19.5}, "structure": {"cell": {"a": 4.115, "b": 11.811, "c": 6.395}, "sites": [["Sc", "4c", 0, 0.052, 0.25], ["Mg", "4c", 0, 0.7769, 0.25], ["Ga", "8f", 0, 0.3976, 0.0522]], "relaxed_in": "r²SCAN", "starting_structure": "a calculated one from the Alexandria database"}, "ground_state": {"method": "r²SCAN", "program": "dft", "energy_above_hull_meV_per_atom": 47, "magnetic_order": "none"}, "notes_on_the_results": {"notes": ["The plasma frequency is 4.50 eV along c, 4.17 along b and 4.03 along a, with a root mean square of 4.24. On their own k-mesh, these sums have 0.39 states per eV and atom at the Fermi level.", "The resistivity times λ is 14.3 × 10⁻¹⁶ Ω m² along c, 17.6 along a and 19.5 along b, with a harmonic mean of 16.9.", "The remaining notes are on the crystal's structure and ground state.", "The crystal lies 47 meV per atom above another structure of this formula, one from Alexandria in space group P4/mmm."]}, "run_times": {"this_property": ["r²SCAN single point with band energies (8 atoms, 300 k-points, bands at 99 k-points): 12 s on 4 vCPUs (AMD EPYC).", "r²SCAN single point with band energies, 9 runs (8 atoms, 300 k-points): from 9 s (bands at 228 k-points) to 26 s (bands at 2,123 k-points) on 16 vCPUs, summing to 2.2 min.", "BoltzTraP2, band interpolation and Boltzmann transport, 4 runs (8 atoms, 5 bands): from 4 s (99 irreducible k-points) to 14 s (1,530 irreducible k-points) on 4 vCPUs (Intel Xeon), summing to 32 s.", "BoltzTraP2, band interpolation and Boltzmann transport (8 atoms, 5 bands, 4,246 irreducible k-points): 58 s on 32 vCPUs (AMD EPYC).", "Together these used 69 vCPU-minutes."]}}